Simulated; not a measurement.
{"formula": "Sr3P2O2S6", "space_group": "P-3m1", "property": "lattice thermal conductivity", "of": {"temperature_K": 300}, "method": {"name": "harmonic phonons by finite displacements in r²SCAN", "program": "Our DFT code for the forces and phonopy 4.13 for the interpolation, with our own scripts for the force constants and sums", "known_error": "In our tests of r²SCAN, 11 of 136 crystals with a measured structure had an imaginary mode, and in 7 crystals whose lowest mode was at 20i to 73i cm⁻¹, VASP's lay within 9 cm⁻¹ of it."}, "notes": ["The remaining notes are on the crystal's structure and ground state.", "The gap in r²SCAN is typically 20 to 30% too narrow, by our tests."], "caution": "Some of these results are doubtful; see the notes after them.", "values": {"conductivity_W_per_m_K": null}, "structure": {"cell": {"a": 6.761, "c": 7.428}, "sites": [["Sr", "1a", 0, 0, 0], ["Sr", "2d", "1/3", "2/3", 0.3471], ["P", "2d", "1/3", "2/3", 0.8215], ["O", "2d", "1/3", "2/3", 0.0251], ["S", "6i", 0.1741, 0.8259, 0.7077]], "relaxed_in": "r²SCAN", "starting_structure": "a calculated one, made by putting other elements into a structure from the Materials Project or the Crystallography Open Database and relaxing it with the learned potential PET-OMat"}, "ground_state": {"method": "r²SCAN", "program": "our DFT code", "energy_above_hull_meV_per_atom": 53, "magnetic_order": "none"}, "notes_on_the_results": {"notes": ["No conductivity was calculated, since the Boltzmann equation needs every phonon to be real.", "There are imaginary modes at 4 of the 4 wavevectors that were calculated. The lowest calculated mode is 81i cm⁻¹ at A. It has 100% of its kinetic energy on S, and moves the atoms mostly perpendicular to c. S moves furthest. So the crystal would distort at 0 K, unless zero-point motion prevents it. Heat can make such a structure stable, which harmonic phonons can't show."]}, "run_times": {"this_property": ["Our DFT code, r²SCAN single point (13 atoms, 144 k-points): 14 s on 4 vCPUs (AMD EPYC).", "Our DFT code, r²SCAN single point, 44 runs: from 12 s (13 atoms, 144 k-points) to 28 s (26 atoms, 72 k-points) on 16 vCPUs (AMD EPYC), summing to 15 min.", "Our DFT code, r²SCAN DFPT permittivity and Born charges with their ground state (13 atoms, 4×4×4 k-mesh, further k-points of its own for the field's response): 24 s on 16 vCPUs (AMD EPYC).", "phonopy, phonon spectrum and thermal properties from given force constants (13 atoms): 4 s on 4 vCPUs (AMD EPYC).", "phonopy, phonon density of states from given force constants (13 atoms): 2 s on 4 vCPUs (AMD EPYC).", "Together these used 4.1 vCPU-hours."]}}